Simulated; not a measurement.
{"formula": "ZnIn2Te2Se2", "space_group": "P1", "property": "spin–orbit splittings at the band edges", "method": {"name": "r²SCAN with spin–orbit coupling", "program": "dft", "known_error": "In our tests on 11 semiconductors with no atom heavier than tellurium, r²SCAN's split-off energies were typically 5% under the measured ones (in Carrier and Wei, arXiv:cond-mat/0403409), while its gaps are usually too narrow, and its spin splittings have had only one test against measurement (Sakano et al., arXiv:1205.3005)."}, "notes": ["The bands, and so the gap, were made self-consistent with spin–orbit coupling, with no atom moved.", "Coordinates of k are in the reciprocal axes of the conventional cell.", "The remaining notes are on the crystal's structure and ground state.", "The gap in r²SCAN+rVV10 is typically 20 to 30% too narrow, by our tests.", "With spin–orbit coupling a gap in r²SCAN+rVV10 is usually too narrow, so it needn't be nearer the real one than the gap without."], "caution": "Some of these results are doubtful; see the notes after them.", "structure": {"cell": {"a": 5.873, "b": 5.975, "c": 7.273, "alpha": 113.28, "beta": 113.78, "gamma": 89.95}, "sites": [["Zn", "1a", 0, 0, 0], ["In", "1a", 0.5018, 0.4708, 0.0062], ["In", "1a", 0.7307, 0.2332, 0.5034], ["Te", "1a", 0.1323, 0.6365, 0.7302], ["Te", "1a", 0.9264, 0.8531, 0.2739], ["Se", "1a", 0.344, 0.367, 0.2568], ["Se", "1a", 0.6118, 0.0805, 0.7504]], "relaxed_in": "r²SCAN+rVV10", "starting_structure": "a calculated one from the Open Quantum Materials Database"}, "values": {"r²SCAN_gap_without_the_coupling_eV": 1.27, "r²SCAN_gap_with_the_coupling_eV": 1.14, "valence_top_at": "near k = (−0.01, 0.02, 0.01)", "conduction_bottom_at": "near k = (0, 0, 0.01)", "valence_spin_splitting_meV": 9, "valence_spin_splitting_coefficient_α_eV_Å": 0.34, "conduction_spin_splitting_meV": 8, "conduction_spin_splitting_coefficient_α_eV_Å": 0.46}, "ground_state": {"method": "r²SCAN+rVV10", "program": "dft", "energy_above_hull_meV_per_atom": 10, "magnetic_order": "none"}, "notes_on_the_results": {"notes": ["Without the coupling, the valence edge at Γ has three levels within 386 meV. With it, the second pair of levels there lies 227 meV lower than the first, and the third 768 meV lower. The closest fit to one threefold level has a split-off energy of 594 meV. That doesn't count as a value, since levels so far apart may be unrelated, and fit by chance.", "Without the coupling, the conduction edge isn't a threefold level that lies clear of the other bands, so it gets no split-off energy.", "Spins at the valence edge: the band's two branches lie 9.4 meV apart. The edge lies 0.020 Å⁻¹ from Γ, where time reversal makes them meet, and 2.1 meV higher than the band there. Near Γ they part by 2αk, with a linear coefficient α of 0.34 eV Å roughly along [1 −2 1], 0.14 roughly along [2 −1 −2], and 0.05 at right angles to both. The edge's offset is partly in a direction with less splitting, and parts the levels only as 0.014 Å⁻¹ would at the largest α. The spins keep mostly to one axis, roughly along [1 3 2]. Their component along it makes up 91% of their squared length, with each direction of k weighted by its splitting squared. But the spin–orbit field that splits the branches keeps less to one axis than the spins do, since they follow it more fully along some axes than along others. The field's share, which is the largest α² over the sum of α² along α's three principal axes, is 83%, and counts as the overall share. Rashba's pattern makes up 47% of the spins' squared length, with the same weights.", "Spins at the conduction edge: the band's two branches lie 8.4 meV apart. The edge lies 0.011 Å⁻¹ from Γ, where time reversal makes them meet, and 1.2 meV lower than the band there. Near Γ they part by 2αk, with a linear coefficient α of 0.46 eV Å along [2 −1 3], 0.32 along [2 −3 −2], and 0.08 at right angles to both. The spins mix Rashba's pattern with Dresselhaus's. Their component along any one axis makes up at most 66% of their squared length, with each direction of k weighted by its splitting squared. Rashba's pattern makes up 77% of the spins' squared length, with the same weights."]}, "run_times": {"this_property": ["r²SCAN single point (7 atoms, 48 k-points): 12 s on 4 vCPUs (AMD EPYC).", "r²SCAN single point (7 atoms, 225 k-points): 13 s on 16 vCPUs (AMD EPYC).", "r²SCAN single point with band energies (7 atoms, 48 k-points, bands at 196 k-points): 17 s on 16 vCPUs (AMD EPYC).", "r²SCAN single point with band energies (7 atoms, 48 k-points, bands at 7 k-points): 13 s on 4 vCPUs (AMD EPYC).", "r²SCAN+SOC single point with band energies (7 atoms, 48 k-points, with a search for the band edges over many further k-points): 45 s on 16 vCPUs (AMD EPYC).", "Together these used 22 vCPU-minutes."]}}